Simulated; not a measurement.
{"formula": "ThIr", "space_group": "Cmcm", "property": "orbital make-up of the electronic states", "method": {"name": "r²SCAN, with Löwdin's projections of the states", "program": "our DFT code", "known_error": "In our tests on 61 crystals, our DFT code and VASP agreed within 0.05 eV on a centre and 1 point on a share nine times in ten, but another choice of orbitals often changes a share by 10 to 60% of itself, and typically moves a centre by 0.1 eV, or by 0.3 for an early metal's d and 0.7 for a metal's p."}, "notes": ["Our DFT code projects the states on free atoms' orbitals, made orthogonal by Löwdin's method, and our own script averages over energy, so counts and shares are approximate.", "A shell's centre is the mean energy of the middle 80% of its filled states, over all its element's atoms, and its marks are the means around their 10% and 90% points. Its count includes its share of the bonds, so a formally empty shell has one too.", "Energies are from the Fermi level, and states are counted down to −12 eV, or −17 for Th 6d. A shell may have gaps between its marks, so its centre is a mean and needn't be a level. Weight in a distant band can pull a mark far out, and the centre too.", "Densities of states are of both spins, and are converged to about 5%, except beside narrow peaks and in dips. Those at the Fermi level are averaged over about 0.1 eV, so beside a steep edge they take in its tail.", "The rest of the states lies in shells that aren't named, such as most elements' outer s, or in no orbital, as between the atoms. Most metals' empty p shells aren't projected on, so their neighbours' counts and shares take in part of that weight.", "The d shell of Th is wide enough to take in part of the neighbours' states, so its weight in the filled states and at the Fermi level can be too high.", "The f shell of Th is empty in the free atom, so its count is mixed in from other states, and its weight in the filled states and at the Fermi level depends much on the projection.", "These states are calculated without spin–orbit coupling, which would split Ir 5d, Th 5f and Th 6d."], "caution": "The crystal's structure or ground state is in some doubt; see the notes after the results.", "structure": {"cell": {"a": 3.917, "b": 11.468, "c": 4.177}, "sites": [["Th", "4c", 0, 0.1365, 0.25], ["Ir", "4c", 0, 0.4018, 0.25]], "relaxed_in": "r²SCAN", "starting_structure": "a calculated one from the Materials Project"}, "values": {"filled_shells": {"Th 6d": {"electrons_per_atom": 2.7, "centre_eV": -2.93, "lower_mark_eV": -4.7, "upper_mark_eV": -0.6}, "Th 5f": {"electrons_per_atom": 0.6, "centre_eV": -2.2, "lower_mark_eV": -3.8, "upper_mark_eV": -0.5}, "Ir 5d": {"electrons_per_atom": 7.9, "centre_eV": -2.85, "lower_mark_eV": -4.1, "upper_mark_eV": -1.7}}, "states_at_the_fermi_level_per_eV_per_atom": 0.59, "mean_states_per_eV_per_atom_in_ranges_from_the_fermi_level": {"−1.5 to 0 eV": 0.45, "−0.3 to 0 eV": 0.52, "0 to 0.3 eV": 0.6, "0 to 1.5 eV": 0.73}, "shares_at_the_fermi_level_percent": {"Th 6d": 50, "Ir 5d": 15, "Th 5f": 14, "the rest": 21}, "states_at_the_fermi_level_per_eV_per_atom_of_its_element": {"Th 6d": 0.59, "Th 5f": 0.16, "Ir 5d": 0.17}}, "ground_state": {"method": "r²SCAN", "program": "our DFT code", "energy_above_hull_meV_per_atom": 0, "magnetic_order": "none"}, "notes_on_the_results": {"notes": ["Within 1.5 eV of the Fermi level the density of states, per eV and atom and averaged over about 0.1 eV, is highest (1.37) at the upper end of that range. Within 1.5 eV of the Fermi level it is lowest (0.22) at −1.15 eV.", "The remaining notes are on the crystal's structure and ground state.", "Learned potentials relaxed some other structures of this formula and put them higher, and DFT didn't calculate them, so one may still be lower."]}, "run_times": {"this_property": ["Our DFT code, r²SCAN single point with density of states (4 atoms, 900 k-points, 5,184-point k-mesh for the density of states): 15 s on 16 vCPUs (AMD EPYC)."]}}